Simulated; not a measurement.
{"formula": "Gd3Mg2Au3In", "space_group": "Amm2", "property": "electric field gradients and quadrupole couplings", "method": {"name": "r²SCAN", "program": "dft", "known_error": "These runs use the DFT code's usual PAW data, as the ground state did."}, "notes": ["The gradients are for atoms at rest. Vzz is the tensor's principal value of largest size. A coupling is the size of eQVzz/h, for the isotope's tabulated quadrupole moment Q (Stone, IAEA, INDC(NDS)-0833, 2021). A site's number counts its element's sites in the structure's order.", "Spin–orbit coupling is left out, which can move the gradients at and beside Gd, Au and In. In our tests it moved some heavy elements' by next to nothing, and Bi's in Bi₂Se₃ by over half.", "The gradient at Gd1 and Gd2 is less sure than the known error says: in our tests on three metals, Gd's was 0.4 to 1.6 times the measured one.", "The gradients are those of the magnetic state, whose order, uneven filling of the orbitals or slight distortion can give a site a gradient or an asymmetry that the structure's symmetry forbids. Where it makes a site's atoms differ, the largest is given. An NQR line leaves out the hyperfine field of that order, which would split it.", "The remaining notes are on the crystal's structure and ground state.", "r²SCAN can choose the wrong magnetic order in a metal."], "caution": "Some of these results are doubtful; see the notes after them.", "structure": {"cell": {"a": 4.097, "b": 13.161, "c": 7.716}, "sites": [["Gd", "2a", 0, 0, 0], ["Gd", "4d", 0, 0.2045, 0.3783], ["Mg", "4e", 0.5, 0.1228, 0.7072], ["Au", "2a", 0, 0, 0.5985], ["Au", "4e", 0.5, 0.17, 0.0806], ["In", "2b", 0.5, 0, 0.3356]], "relaxed_in": "r²SCAN", "starting_structure": "a guess, made by putting other elements into another crystal's structure, and relaxing or resizing it with learned potentials"}, "values": {"sites": {"Gd1": {"Vzz_1e21_V_per_m2": 2.5, "asymmetry": 0.25, "isotope": "155Gd", "quadrupole_coupling_size_MHz": 76.6, "highest_NQR_line_MHz": 38.7}, "Gd2": {"Vzz_1e21_V_per_m2": 6.28, "asymmetry": 0.52, "isotope": "155Gd", "quadrupole_coupling_size_MHz": 193, "highest_NQR_line_MHz": 101}, "Mg": {"Vzz_1e21_V_per_m2": 0.3, "asymmetry": 0.08, "isotope": "25Mg", "quadrupole_coupling_size_MHz": 1.46, "highest_NQR_line_MHz": 0.436}, "Au1": {"Vzz_1e21_V_per_m2": 8.37, "asymmetry": 0.07, "Vzz_axis": "along a", "isotope": "197Au", "quadrupole_coupling_size_MHz": 111, "highest_NQR_line_MHz": 55.4}, "Au2": {"Vzz_1e21_V_per_m2": 22.3, "asymmetry": 0.1, "Vzz_axis": "along a", "isotope": "197Au", "quadrupole_coupling_size_MHz": 295, "highest_NQR_line_MHz": 148}, "In": {"Vzz_1e21_V_per_m2": -6.16, "asymmetry": 0.56, "isotope": "115In", "quadrupole_coupling_size_MHz": 115, "highest_NQR_line_MHz": 18.7}}}, "ground_state": {"method": "r²SCAN", "program": "dft", "energy_above_hull_meV_per_atom": 0, "magnetic_order": "antiferromagnetic"}, "notes_on_the_results": {"notes": ["At Au1, a coarser mesh of k-points changes the gradient by 10%.", "By Löwdin's projections in the DFT code, Au1's d orbitals hold 9.67 electrons, and dxy + dx²−y² − (dxz + dyz)/2 − dz² is −0.02, with z along the axis of Vzz; Au2's d orbitals hold 9.58 electrons, and dxy + dx²−y² − (dxz + dyz)/2 − dz² is +0.02, with z along the axis of Vzz. These counts move charge from anions to cations, so they compare only between sites with like neighbours, and to about 0.03 electron. A positive imbalance makes Vzz more positive, but uneven p orbitals, which aren't counted, often outweigh it.", "The gradient at Au1 and Au2 is less sure than the known error says. Those of linear gold(I) were 11 to 38% too small, and those of square-planar gold(III) up to 1.9 mm/s off, most of all where the measured one is near zero.", "At Gd1, Gd2, Mg and In, a coarser mesh of k-points may change the gradient by up to a quarter, or by 0.04 × 10²¹ V/m² where it is small."]}, "run_times": {"this_property": ["r²SCAN single point with electric field gradients (18 atoms, 480 k-points, spin-polarised): 3.4 min on 16 vCPUs (Intel Xeon).", "r²SCAN single point with electric field gradients on a coarser k-mesh as a check (18 atoms, 240 k-points, spin-polarised): 2.2 min on 16 vCPUs (Intel Xeon).", "r²SCAN single point (18 atoms, 240 k-points, spin-polarised): 2.4 min on 16 vCPUs (Intel Xeon).", "Together these used 2.1 vCPU-hours."]}}